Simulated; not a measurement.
{"formula": "C8H20N2NiO6", "space_group": "P2_1/c", "property": "electric field gradients and quadrupole couplings", "method": {"name": "r²SCAN+rVV10", "program": "our DFT code", "known_error": "In our tests on 74 crystals, none a known magnet or with a U, 83 quadrupole couplings lay typically 10% from the measured ones, but small ones can be far off, and in four salts with nearly degenerate d orbitals Fe's Mössbauer splittings were mostly 1.6 to 3 times too large."}, "notes": ["The gradients are for atoms at rest. Vzz is the tensor's principal value of largest size. A coupling is the size of eQVzz/h, for the isotope's tabulated quadrupole moment Q (Stone, IAEA, INDC(NDS)-0833, 2021). A site's number counts its element's sites in the structure's order.", "The gradient at Ni is less sure than the known error says. In our repeats of gradients over 0.3 × 10²¹ V/m² that passed our other checks, our DFT code's and VASP's sizes differed by over a quarter at 17 of 48 sites of Ni and 12 of 44 of Ir, against 4% of all others.", "The gradients are those of the magnetic state, whose order, uneven filling of the orbitals or slight distortion can give a site a gradient or an asymmetry that the structure's symmetry forbids. Where it makes a site's atoms differ, the largest is given. An NQR line leaves out the hyperfine field of that order, which would split it.", "Our tests had no ²H, and no ¹⁴N in a molecule. Where water or a CH₃, NH₃ or NH₄ group turns, a measured coupling is an average, and can be far smaller.", "The remaining notes are on the crystal's structure and ground state.", "Without a U, the gap in r²SCAN+rVV10 of a compound with moments on an open d shell can be several times too narrow.", "r²SCAN+rVV10 can choose the wrong magnetic order, or give one to a crystal that really has none."], "caution": "Some of these results are doubtful; see the notes after them.", "structure": {"cell": {"a": 5.205, "b": 8.884, "c": 12.892, "beta": 92.17}, "sites": [["N", "4e", 0.2294, 0.1614, 0.9357], ["H", "4e", 0.044, 0.5913, 0.9016], ["H", "4e", 0.0567, 0.6627, 0.3501], ["H", "4e", 0.1618, 0.6491, 0.027], ["H", "4e", 0.1595, 0.1982, 0.8652], ["H", "4e", 0.3109, 0.109, 0.4746], ["H", "4e", 0.3542, 0.2422, 0.5753], ["H", "4e", 0.3186, 0.5365, 0.2442], ["H", "4e", 0.4125, 0.1233, 0.9253], ["H", "4e", 0.449, 0.1456, 0.7323], ["H", "4e", 0.4766, 0.5022, 0.8587], ["Ni", "2a", 0, 0, 0], ["C", "4e", 0.0407, 0.6817, 0.9593], ["C", "4e", 0.2318, 0.2114, 0.5083], ["C", "4e", 0.2851, 0.0216, 0.2088], ["C", "4e", 0.4892, 0.0261, 0.7223], ["O", "4e", 0.1275, 0.1158, 0.2431], ["O", "4e", 0.1515, 0.6842, 0.4186], ["O", "4e", 0.271, 0.535, 0.6184]], "relaxed_in": "r²SCAN+rVV10", "starting_structure": "a measured one from the Crystallography Open Database"}, "values": {"sites": {"N": {"Vzz_1e21_V_per_m2": -6.54, "asymmetry": 0.46, "Vzz_axis": "at 69° to the line to its nearest atom, an H", "isotope": "14N", "quadrupole_coupling_size_MHz": 3.23, "highest_NQR_line_MHz": 2.8}, "H1": {"Vzz_1e21_V_per_m2": 2.62, "asymmetry": 0.07, "isotope": "2H", "quadrupole_coupling_size_MHz": 0.181, "highest_NQR_line_MHz": 0.139}, "H2": {"Vzz_1e21_V_per_m2": 2.18, "asymmetry": 0.17, "isotope": "2H", "quadrupole_coupling_size_MHz": 0.151, "highest_NQR_line_MHz": 0.12}, "H3": {"Vzz_1e21_V_per_m2": 2.67, "asymmetry": 0.06, "isotope": "2H", "quadrupole_coupling_size_MHz": 0.185, "highest_NQR_line_MHz": 0.141}, "H4": {"Vzz_1e21_V_per_m2": 3.39, "asymmetry": 0.12, "isotope": "2H", "quadrupole_coupling_size_MHz": 0.235, "highest_NQR_line_MHz": 0.183}, "H5": {"Vzz_1e21_V_per_m2": 2.73, "asymmetry": 0.05, "isotope": "2H", "quadrupole_coupling_size_MHz": 0.189, "highest_NQR_line_MHz": 0.144}, "H6": {"Vzz_1e21_V_per_m2": 2.72, "asymmetry": 0.05, "isotope": "2H", "quadrupole_coupling_size_MHz": 0.188, "highest_NQR_line_MHz": 0.143}, "H7": {"Vzz_1e21_V_per_m2": 2.73, "asymmetry": 0.02, "isotope": "2H", "quadrupole_coupling_size_MHz": 0.189, "highest_NQR_line_MHz": 0.142}, "H8": {"Vzz_1e21_V_per_m2": 3.02, "asymmetry": 0.12, "isotope": "2H", "quadrupole_coupling_size_MHz": 0.209, "highest_NQR_line_MHz": 0.163}, "H9": {"Vzz_1e21_V_per_m2": 2.79, "asymmetry": 0.04, "isotope": "2H", "quadrupole_coupling_size_MHz": 0.193, "highest_NQR_line_MHz": 0.146}, "H10": {"Vzz_1e21_V_per_m2": 2.91, "asymmetry": 0.03, "isotope": "2H", "quadrupole_coupling_size_MHz": 0.201, "highest_NQR_line_MHz": 0.152}, "Ni": {"Vzz_1e21_V_per_m2": -7.36, "asymmetry": 0.43, "isotope": "61Ni", "quadrupole_coupling_size_MHz": 28.8, "highest_NQR_line_MHz": 14.9}, "C1": {"Vzz_1e21_V_per_m2": 3.81, "asymmetry": 0.12}, "C2": {"Vzz_1e21_V_per_m2": 2.38, "asymmetry": 0.35}, "C3": {"Vzz_1e21_V_per_m2": 3.93, "asymmetry": 0.41}, "C4": {"Vzz_1e21_V_per_m2": 0.66, "asymmetry": 0.12}, "O1": {"Vzz_1e21_V_per_m2": -12.1, "asymmetry": 0.61, "isotope": "17O", "quadrupole_coupling_size_MHz": 7.51, "highest_NQR_line_MHz": 2.12}, "O2": {"Vzz_1e21_V_per_m2": 14.3, "asymmetry": 0.79, "isotope": "17O", "quadrupole_coupling_size_MHz": 8.84, "highest_NQR_line_MHz": 2.42}, "O3": {"Vzz_1e21_V_per_m2": -11.0, "asymmetry": 0.87, "isotope": "17O", "quadrupole_coupling_size_MHz": 6.82, "highest_NQR_line_MHz": 1.84}}}, "ground_state": {"method": "r²SCAN+rVV10", "program": "our DFT code", "energy_above_hull_meV_per_atom": 96, "magnetic_order": "ferromagnetic", "kind_of_order_is_decided_in_this_method": false}, "notes_on_the_results": {"notes": ["By Löwdin's projections, N's p orbital along the axis of Vzz holds 1.68 electrons, and the two across it 1.28 each on average. These counts move charge from anions to cations, so they compare only between sites with like neighbours, and to about 0.03 electron. In our tests such counts followed large changes of a gradient, but not always those of about 10%.", "Where the asymmetry is near 1, Vzz's sign and axis say little.", "The remaining notes are on the crystal's structure and ground state.", "Its volume ends 7% smaller than in the measured structure from which it began. The calculation leaves out thermal and zero-point expansion.", "The magnetic order is undecided, since the lowest states are too close to rank with confidence."]}, "run_times": {"this_property": ["Our DFT code, r²SCAN+rVV10 single point with electric field gradients (74 atoms, 72 k-points, spin-polarised): 2.6 min on 16 vCPUs (Intel Xeon).", "Our DFT code, r²SCAN+rVV10 single point (74 atoms, 72 k-points, spin-polarised): 2.1 min on 16 vCPUs (Intel Xeon).", "Together these used 75 vCPU-minutes."]}}